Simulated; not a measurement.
{"series": "Cd on Si in 4H-SiC", "what_changes": "the dopant's concentration, and with it the shape of its ordered array", "about": "These values are gathered from the members' own records, and the series may have further members that aren't given here. A pair of members is compared in the methods that have both. The methods disagree on it if two put it in opposite orders, each by more than any stated margin, and it's otherwise too close to tell if one is within that margin. Signs are counted likewise. A percentage is null where the mean size is within the margin. Agreement between methods doesn't show that they're right.", "quantities": [{"quantity": "free electrons for each dopant, with holes negative", "methods_and_checks": ["Plane-wave PAW calculations in VASP 6.6.1 (our patched build) of ordered supercells with the undoped lattice, on r²SCAN's structures (with rVV10 in a layered host), with no spin–orbit coupling. Our own script unfolds their bands onto the host's."], "members": [{"member": "1.56% of the Si sites (7.6×10²⁰ cm⁻³)", "note": "It takes the site Si 2a, beside 4 C (quasi-cubic). Another site or form lies close, and the other methods might prefer it. In HSE06, r²SCAN, TASK and LAK it has a moment. In r²SCAN, TASK and LAK a band edge isn't well defined.", "HSE06": 0.0, "r²SCAN": 0.0, "TASK": 0.0, "LAK": 0.0}, {"member": "2.78% of the Si sites (1.3×10²¹ cm⁻³)", "note": "It takes the site Si 2b, beside 4 C (hexagonal). Another site or form lies close, and the other methods might prefer it. In HSE06, r²SCAN, TASK and LAK it has a moment. In HSE06, r²SCAN, TASK and LAK a band edge isn't well defined.", "HSE06": 0.0, "r²SCAN": 0.0, "TASK": 0.0, "LAK": 0.0}, {"member": "6.25% of the Si sites (3.0×10²¹ cm⁻³)", "note": "It takes the site Si 2b, beside 4 C (hexagonal). Another site or form lies close, and the other methods might prefer it. In HSE06, r²SCAN, TASK and LAK a band edge isn't well defined.", "HSE06": 0.0, "r²SCAN": 0.0, "TASK": 0.0, "LAK": 0.0}], "agreement": {"margin": 0.15, "all methods": {"on_each_member's_sign": {"agree": 0, "disagree": 0, "too_close_to_tell": 3}, "on_each_pair's_order": {"agree": 0, "disagree": 0, "too_close_to_tell": 3}}, "r²SCAN against HSE06": {"on_each_member's_sign": {"agree": 0, "disagree": 0, "too_close_to_tell": 3}, "on_each_pair's_order": {"agree": 0, "disagree": 0, "too_close_to_tell": 3}, "mean_difference": 0.0, "mean_absolute_difference_as_percent_of_the_mean_size": null, "mean_absolute_difference_in_changes_between_members_as_percent_of_their_mean_size": null}, "TASK against HSE06": {"on_each_member's_sign": {"agree": 0, "disagree": 0, "too_close_to_tell": 3}, "on_each_pair's_order": {"agree": 0, "disagree": 0, "too_close_to_tell": 3}, "mean_difference": 0.0, "mean_absolute_difference_as_percent_of_the_mean_size": null, "mean_absolute_difference_in_changes_between_members_as_percent_of_their_mean_size": null}, "LAK against HSE06": {"on_each_member's_sign": {"agree": 0, "disagree": 0, "too_close_to_tell": 3}, "on_each_pair's_order": {"agree": 0, "disagree": 0, "too_close_to_tell": 3}, "mean_difference": 0.0, "mean_absolute_difference_as_percent_of_the_mean_size": null, "mean_absolute_difference_in_changes_between_members_as_percent_of_their_mean_size": null}}}, {"quantity": "the lattice's mean linear strain over the dopants' density, in Å³", "methods_and_checks": ["r²SCAN in VASP 6.6.1 (our patched build): the stress of an ordered supercell, relaxed at the undoped lattice, over the host's stiffness. Against measured lattices, for 17 dopants in Si, Ge, diamond, GaAs, GaSb and two oxides, the median error in the strain over the dopants' density was 0.25 Å³, or 9%, with every sign right, which passed our check. In those oxides, Nb's in SrTiO₃ was 1% too large, and Sn's in In₂O₃ 37% too small. It has no layered host."], "members": [{"member": "1.56% of the Si sites (7.6×10²⁰ cm⁻³)", "note": "It takes the site Si 2a, beside 4 C (quasi-cubic). Another site or form lies close, and the other methods might prefer it. In HSE06, r²SCAN, TASK and LAK it has a moment. In r²SCAN, TASK and LAK a band edge isn't well defined.", "r²SCAN": 3.55}, {"member": "2.78% of the Si sites (1.3×10²¹ cm⁻³)", "note": "It takes the site Si 2b, beside 4 C (hexagonal). Another site or form lies close, and the other methods might prefer it. In HSE06, r²SCAN, TASK and LAK it has a moment. In HSE06, r²SCAN, TASK and LAK a band edge isn't well defined.", "r²SCAN": 3.46}, {"member": "6.25% of the Si sites (3.0×10²¹ cm⁻³)", "note": "It takes the site Si 2b, beside 4 C (hexagonal). Another site or form lies close, and the other methods might prefer it. In HSE06, r²SCAN, TASK and LAK a band edge isn't well defined.", "r²SCAN": 3.32}]}]}